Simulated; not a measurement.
{"formula": "Al2GeSe", "space_group": "I-42d", "property": "self-trapping of a carrier as a small polaron", "of": {"carrier": "hole"}, "method": {"name": "r²SCAN supercell at one k-point, searched from several distortions in PBEsol, with the carrier's self-interaction avoided by taking its energy from an orbital of the distorted, neutral cell and its forces from a run with a twentieth of it", "program": "VASP 6.6.1, with our DFT code for the permittivities", "known_error": "In 34 cases in oxides and halides, of which only three were free holes, it agreed with measurement on whether a carrier traps itself."}, "notes": ["A starting distortion around a single atom was calculated for Ge, Al and Se.", "The remaining notes are on the crystal's structure and ground state.", "The gap in r²SCAN is typically 20 to 30% too narrow, by our tests."], "values": {"trapping_energy_eV": 0.0}, "structure": {"cell": {"a": 5.723, "c": 11.576}, "sites": [["Al", "8d", 0.2317, 0.25, 0.125], ["Ge", "4a", 0, 0, 0], ["Se", "4b", 0, 0, 0.5]], "relaxed_in": "r²SCAN", "starting_structure": "a calculated one from the Alexandria database"}, "ground_state": {"method": "r²SCAN", "program": "our DFT code", "energy_above_hull_meV_per_atom": 13, "magnetic_order": "none"}, "notes_on_the_results": {"notes": ["The supercell has 48 atoms, and its images lie 10.7 Å apart. In that cell, at one mean-value k-point, away from Γ, VASP relaxed four starting distortions with PBEsol, in which none bound the hole, and then the likeliest of them with r²SCAN. In r²SCAN, at that k-point, the undistorted cell's highest filled orbital is 59% on Ge, 22% on Se and 20% on Al, counting only what lies within spheres about the atoms.", "No self-trapped hole was found. From the likeliest starting structure it spread too far to count as localised in both functionals, even when the forces that it exerts on the atoms were artificially increased. So the trapping energy is given as 0. A large polaron, wider than the cell, isn't ruled out."]}, "run_times": {"this_property": ["Our DFT code, r²SCAN single point (8 atoms, 75 k-points): 6 s on 4 vCPUs (AMD EPYC).", "Our DFT code, r²SCAN DFPT Γ-point phonons, permittivity and Born charges with their ground state (8 atoms, 75 k-points, further k-points of its own for the field's response): 32 s on 16 vCPUs (AMD EPYC)."]}}